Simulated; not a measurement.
{"formula": "CoRhSn4", "space_group": "I4/mcm", "property": "Mössbauer parameters", "of": {"nucleus": "119Sn"}, "method": {"name": "r²SCAN", "program": "dft", "known_error": "In our tests its isomer shifts missed 27 measured ones by 0.12 mm/s on average, and its splittings were typically a quarter off, and too large for tin(II)."}, "notes": ["The parameters are for atoms at rest. Velocities are for the γ ray of 23.87 keV. The splitting has the sign of eQVzz, for the excited level's tabulated quadrupole moment Q of −132 mb (Stone, IAEA, INDC(NDS)-0833, 2021).", "The hyperfine field rests on the calculated magnetic order, leaves out its orbital and dipolar parts, and isn't given as a value. At Sb in Pd₂MnSb it was 15% too large (Phys. Rev. C 13, OSTI 7362589).", "The isomer shift is against CaSnO₃ or SnO₂, from the density at the nucleus by a straight line that is fitted to the measured shifts of 27 sites. How well it ranks similar crystals hasn't been tested.", "Spin–orbit coupling is left out, which can move the gradients at and beside Sn. In our tests it moved some heavy elements' by next to nothing, and Bi's in Bi₂Se₃ by over half.", "The gradients are those of the magnetic state, whose order, uneven filling of the orbitals or slight distortion can give a site a gradient or an asymmetry that the structure's symmetry forbids.", "The remaining notes are on the crystal's structure and ground state.", "r²SCAN puts the magnetic metals Cr, Fe and Co too low in energy beside many of their compounds, so one that has been made can seem unstable, most of all where that element is among its competing phases. r²SCAN puts grey tin, the reference for Sn, about 0.1 eV per atom too far below white tin, the metal (against the real difference in Mehl et al., arXiv:2010.07168). So a metal's formation energy can be about 0.1 eV too high for each Sn atom, as our fit to measured intermetallics also finds, with a wide scatter. That changes its energy above the hull only where elemental Sn is a competing phase.", "r²SCAN can give a metal moments that are too large, or that the real one lacks, and can choose the wrong order."], "values": {"sites": {"Sn": {"isomer_shift_mm_per_s": 2.02, "quadrupole_splitting_mm_per_s": 0.57, "Vzz_1e21_V_per_m2": -6.61, "asymmetry": 0.45, "Vzz_axis": "at right angles to c", "contact_hyperfine_field_T": null}}}, "structure": {"cell": {"a": 6.424, "c": 11.488}, "sites": [["Co", "4c", 0, 0, 0], ["Rh", "4a", 0, 0, 0.25], ["Sn", "16l", 0.1628, 0.6628, 0.1293]], "relaxed_in": "r²SCAN", "starting_structure": "a calculated one from the Alexandria database"}, "ground_state": {"method": "r²SCAN", "program": "dft", "energy_above_hull_meV_per_atom": 117, "magnetic_order": "antiferromagnetic"}, "notes_on_the_results": {"notes": ["At Sn the calculation gives a contact hyperfine field of zero.", "By Löwdin's projections, Sn's valence shell holds 1.45 s and 2.62 p electrons, of which the p orbital along the axis of Vzz holds 0.95 electrons, and the two across it 0.84 each on average. These counts move charge from anions to cations, so they compare only between sites with like neighbours, and to about 0.03 electron. In our tests an imbalance of under 0.2 electron followed the gradient poorly. In a few test crystals an s electron was worth about +3.6 mm/s of shift, and a p electron −0.4."]}, "run_times": {"this_property": ["r²SCAN single point with electric field gradients, 2 runs (12 atoms, spin-polarised): 21 s (432 k-points) and 41 s (800 k-points) on 16 vCPUs (AMD EPYC).", "r²SCAN single point (12 atoms, 432 k-points, spin-polarised): 26 s on 16 vCPUs (AMD EPYC).", "Together these used 23 vCPU-minutes."]}}